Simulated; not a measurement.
{"step": "CH2CCHC(CH2)O* + O* → CH2C(O)CHCCH* + OH*", "face": "Mo(110)", "about": "Part of a network of reactions for the thermal atomic layer deposition of Mo on itself. The slab was cut from the crystal at rev-vdW-DF2's lattice (a = 3.149 Å), and is 6.7 Å thick, with its lowest 50% of atoms held. In rev-vdW-DF2's tests of this slab with Cl, CO and an adatom, a finer k-mesh than the energies' moved an energy of adsorption by up to 0.03 eV (1.5%), a wider cell (where the site was the same) by 0.02 eV (0.8%), and more held layers by 0.02 eV (0.9%), where the percentages are of those energies' mean size. ", "method": "Plane-wave PAW DFT in our DFT code. rev-vdW-DF2 made the structures and vibrations, from starts that learned potentials proposed, and r²SCAN+rVV10, optB88-vdW and RPBE are single points on those structures. optB88-vdW is close kin to rev-vdW-DF2, so their agreement shows little, and RPBE has no dispersion, so it binds large fragments too weakly. A star marks what is adsorbed. Each fragment is alone in its cell on a clean face, where a film that grows is crowded and rough. Energies are electronic, with no zero-point energy unless they say so. The slab is Mo64, with its lowest 32 atoms held, in a cell of 1.12 nm² by 22.5 Å, with a dipole correction. Its k-mesh is 2×2 shifted for structures and 3×3 for energies, which are extrapolated from a Gaussian smearing of 0.2 eV. Each energy had a search for lower electronic states. rev-vdW-DF2's also tested for a magnet, and the other methods have spin only where it found one. Wavenumbers are with the slab held still, so by the reduced mass the stretch of a bond to one of its atoms is too low, by up to about half where that atom is much the lighter. Reactants and products are each at their lowest found, and apart, from runs that aren't among those timed here. Atoms count as bonded within 1.22 times the sum of their covalent radii plus 0.1 Å, and hollows of different stacking aren't told apart.", "search": "The learned potential PET-MAD began 18 scans and 40 guesses with the bonds half made, and refined the lowest, which it also tried at 24 other places. Another learned potential climbed from 32 copies of the lowest tops. DFT tried 1 of the lowest paths, and a lower one may exist. Moves between sites and conformers are taken to be faster than the step. One calculator jumped between all these structures, which is the likely cause of any warning on its trajectory's energy.", "known_errors": ["Against 15 barriers of small molecules on Ru, Rh, Ir and NiAl, derived from measurements (three are those of functionals that match molecular beams, one of them RPBE), the mean absolute error was 0.41 eV (46% of the mean size) in rev-vdW-DF2, 0.50 (55%) in r²SCAN+rVV10, 0.35 (39%) in optB88-vdW and 0.16 (18%) in RPBE. On average rev-vdW-DF2 put the 7 from the gas 0.56 eV (77%) too low, the 5 splittings on the surface 0.29 eV (31%) too low and the 3 recombinations 0.28 eV (22%) too high. In rev-vdW-DF2, 29 differences between them of over 0.2 eV (0.87 on average) were 58% off, and 86% had the right sign. So rev-vdW-DF2 missed our pass mark (0.2 eV and 25%, with differences under 50% off and 85% right in sign). RPBE met it. Trends between faces are barely tested. No measured case had a halogen, a precursor or a large ligand, or was on Mo or a silicide.", "A random 162 steps were searched again on PET-MAD alone, about three times as hard and from another seed. In rev-vdW-DF2 its top was over 0.1 eV lower (about 14% of a typical barrier) in 24, and that much higher in 11. Only 10 of the lower ones were converged saddles that lead to the products, and those were at most 0.5 eV lower.", "As a test of the program alone, VASP made r²SCAN+rVV10 single points on the same structures for 1099 steps of smaller fragments without spin. Its barriers differed from our DFT code's by a mean 0.004 eV (0.6% of their mean size), and by at most 0.03."], "outcome": "The top is a saddle that was converged on DFT's forces, with a negative curvature along its mode. DFT relaxations from its two sides gave the structures before and after it. Those could stop at 0.05 eV/Å, so either may be a shelf and no true minimum.", "top_above_the_reactants_eV": {"rev-vdW-DF2": 1.19, "r²SCAN+rVV10": 1.18, "optB88-vdW": 1.28, "RPBE": 1.3, "range": "0.12 eV, 10% of their mean size (0.10 eV without RPBE)"}, "reaction_energy_eV": {"rev-vdW-DF2": 0.32, "r²SCAN+rVV10": 0.3, "optB88-vdW": 0.36, "RPBE": 0.33, "range": "0.06 eV, 18% of their mean size (0.06 eV without RPBE)", "signs": "agree"}, "rates": {"about": "By transition-state theory, at kT/h over the highest in free energy of the top and the two sides, with no tunnelling, diffusion or count of equivalent paths. Where two fragments meet, a constant is per site, and is to be multiplied by both coverages. The adsorbate's atoms vibrate harmonically on a rigid slab, with imaginary modes and those under 50 cm⁻¹ raised to that, which understates the entropy of what is loosely bound.", "°C": [200, 300, 400], "forward": {"rev-vdW-DF2_zero_point_change_to_the_top_eV": -0.14, "rev-vdW-DF2_prefactor_over_the_top_at_300_°C_per_s": "6.0e+12", "log10_rate_constant_per_s": {"rev-vdW-DF2": [1.6, 3.6, 5.0], "r²SCAN+rVV10": [1.6, 3.6, 5.0], "optB88-vdW": [0.5, 2.7, 4.3], "RPBE": [0.4, 2.6, 4.2], "range": [1.2, 1.0, 0.8], "range_without_RPBE": [1.1, 0.9, 0.7]}}, "backward": {"rev-vdW-DF2_zero_point_change_to_the_top_eV": -0.16, "rev-vdW-DF2_prefactor_over_the_top_at_300_°C_per_s": "7.9e+12", "log10_rate_constant_per_s": {"rev-vdW-DF2": [5.4, 6.7, 7.7], "r²SCAN+rVV10": [5.2, 6.6, 7.6], "optB88-vdW": [4.8, 6.2, 7.2], "RPBE": [4.3, 5.8, 6.9], "range": [1.1, 0.9, 0.8], "range_without_RPBE": [0.6, 0.5, 0.5]}}}, "in_rev-vdW-DF2": {"apart": {"CH2CCHC(CH2)O*": "C to 2 Mo; C to 3 Mo; C to 1 Mo (×3); O to 2 Mo", "O*": "O to 3 Mo", "CH2C(O)CHCCH*": "C to 3 Mo (×2); C to 1 Mo (×3); O to 2 Mo", "OH*": "O to 3 Mo"}, "along_the_path": {"before": {"eV_against_the_top_on_the_structures_mesh": -1.31, "parting_C1–H3_Å": 1.14, "forming_H3–O12_Å": 2.6, "bonded": "C to 3 Mo; H to 1 Mo; C to 2 Mo; C to 1 Mo (×3); O to 2 Mo; O to 3 Mo"}, "top": {"eV_against_the_top_on_the_structures_mesh": 0.0, "parting_C1–H3_Å": 1.5, "forming_H3–O12_Å": 1.24, "bonded": "C to 3 Mo (×2); H to 1 Mo; C to 1 Mo (×3); O to 2 Mo; O to 3 Mo"}, "after": {"eV_against_the_top_on_the_structures_mesh": -0.63, "parting_C1–H3_Å": 2.9, "forming_H3–O12_Å": 0.97, "bonded": "C to 3 Mo (×2); C to 1 Mo (×3); O to 2 Mo; O to 3 Mo"}}, "at_the_top": {"bonds_to_the_slab_Å": {"C1–Mo(s)": [2.29, 2.29, 2.4], "H3–Mo(s)": [2.14], "C4–Mo(s)": [2.14, 2.23, 2.36], "C5–Mo(s)": [2.4], "C7–Mo(s)": [2.35], "C8–Mo(s)": [2.36], "O11–Mo(s)": [2.1, 2.18], "O12–Mo(s)": [2.1, 2.13, 2.23]}, "own_bonds_Å": {"C1–C4": 1.48, "C4–C5": 1.45, "C5–C7": 1.45, "C7–C8": 1.42, "C7–O11": 1.38, "H3–O12": 1.24}, "bader_charge_e": -2.84, "bader_charges_e": {"C1": -0.69, "C4": -0.54, "C5": -0.14, "C7": 0.38, "C8": -0.23, "O11": -1.1, "O12": -1.14}, "work_function_eV": {"clean": 4.84, "with_it": 4.39}, "d_band_centre_of_the_bonded_atoms_when_clean_eV": -0.21, "largest_move_of_a_slab_atom_Å": 0.22, "wavenumbers_cm-1": "1452i 147 158 260 265 281 302 324 349 361 399 442 464 501 532 548 623 673 688 755 840 852 878 954 1021 1120 1122 1220 1233 1256 1359 1433 2926 3016 3019 3102", "structure_Å": "C1 0.00 0.00 1.71; H2 0.20 -0.48 2.69; H3 1.45 0.38 1.64; C4 -1.37 0.54 1.59; C5 -2.43 -0.25 2.19; H6 -2.19 -1.05 2.91; C7 -3.80 0.17 2.08; C8 -4.97 -0.60 2.33; H9 -5.89 -0.05 2.58; H10 -4.84 -1.54 2.87; O11 -3.96 1.47 1.63; O12 2.62 0.07 1.37; Mo(s) -1.48 -1.02 0.13; Mo(s) 0.12 1.68 0.16; Mo(s) 1.20 -1.04 0.05; Mo(s) -2.47 1.76 0.08; Mo(s) -4.27 -1.03 0.11; Mo(s) -5.26 1.79 0.01; Mo(s) 2.97 1.67 0.06; Mo(s) 3.96 -0.95 0.08"}}, "notes_on_the_results": {"doubts": ["The minimum just before the top, with the reactants side by side, lies 0.12 eV below them apart, so the barrier from there is that much higher."]}, "run_times": ["a search for a fragment's poses with the learned potential PET-MAD (75 atoms): 364 s on 16 vCPUs (AMD EPYC).", "a search for a step's saddles with the learned potential PET-MAD (76 atoms): 577 s on 16 vCPUs (AMD EPYC).", "rev-vdW-DF2 search for a saddle and its ends in our DFT code, with the learned potential PET-MAD choosing the steps (76 atoms): 384 s on 16 vCPUs (AMD EPYC).", "rev-vdW-DF2 relaxation of a slab in our DFT code (64 atoms): 29 s on 16 vCPUs (AMD EPYC).", "rev-vdW-DF2 single point on a slab in our DFT code, with a search for lower electronic states, 3 runs (64 to 76 atoms): 19 to 309 s each on 16 vCPUs (AMD EPYC).", "r²SCAN+rVV10 single point on a slab in our DFT code, with a search for lower electronic states, 2 runs (64 to 76 atoms): 123 to 131 s each on 16 vCPUs (AMD EPYC).", "optB88-vdW single point on a slab in our DFT code, with a search for lower electronic states, 2 runs (64 to 76 atoms): 37 to 61 s each on 16 vCPUs (AMD EPYC).", "RPBE single point on a slab in our DFT code, with a search for lower electronic states, 2 runs (64 to 76 atoms): 32 to 40 s each on 16 vCPUs (AMD EPYC).", "searches for saddles and their ends with a learned potential, and not DFT (76 atoms): 19 s on one shared H100.", "rev-vdW-DF2 force constants of an adsorbate by finite differences in our DFT code, 2 runs (76 atoms): 571 to 1,675 s each on 16 vCPUs (AMD EPYC, Intel Xeon)."]}